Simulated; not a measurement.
{"formula": "Ga2O3", "space_group": "C2/m", "property": "point defect", "of": {"defect": "interstitial Ar"}, "method": {"name": "HSE06 supercell at one k-point, with the atoms relaxed from where r²SCAN left them after a search in PBEsol, and corrected for its size, with r²SCAN's changes of energy in a larger supercell of 160 atoms", "program": "VASP 6.6.1, with our DFT code for the band gap and the permittivities, and pydefect 0.10.1 for the correction", "known_error": "This sort of defect wasn't checked systematically, but donors' levels deeper than 0.1 eV were 0.3 eV from measured ones on average, and anion vacancies' 0.5 eV; those tests had no larger supercell and no relaxation in the hybrid. This method failed a later check on impurities of many sorts, though it would have passed without the cases in Ge. It missed 11 of 52 measured levels, and we allowed at most a fifth. With each missed one put at a band edge, it was off by 17% of the gap on average, and a guess of mid-gap by 24%. That leaves out 54 more, which it hadn't settled or hadn't been run for. Of the 33 in hosts other than Ge it missed 2, and was off by 9%, against that guess's 24%."}, "notes": ["Charges from +2 to −2 were calculated, in a supercell of 80 atoms whose images lie 9.5 Å apart. There, at one mean-value k-point, away from Γ, VASP relaxed 34 defect structures with PBEsol, and then, with r²SCAN, the best at each charge that the defect held. A relaxation stops, often at its first step in the second functional, once it is predicted to gain under 4 meV more in the first or 8 meV in the second, and that gain is counted. One that runs out of steps may have up to 50 meV left. The size correction (after Kumagai and Oba) uses a static permittivity of 10.0 to 12.4 by axis.", "Each charge's spin was chosen at a k-point that splits degenerate levels, and in PBEsol unless another came close there, so a higher one may be the true one. Only its likeliest places were calculated, so a lower one may have been missed. Only the nearest neighbours are listed, so longer bonds may be left out.", "The remaining notes are on the crystal's structure and ground state.", "The gap in r²SCAN is typically 20 to 30% too narrow, by our tests."], "caution": "Some of these results are doubtful; see the notes after them.", "values": {"host_band_gap_eV": 4.21, "stable_charges": null, "transition_levels": [{"charges": "+2/+1", "above_valence_band_eV": null, "below_conduction_band_eV": null}, {"charges": "+1/0", "above_valence_band_eV": null, "below_conduction_band_eV": null}]}, "structure": {"cell": {"a": 12.255, "b": 3.039, "c": 5.808, "beta": 103.81}, "sites": [["Ga", "4i", 0.0905, 0, 0.2948], ["Ga", "4i", 0.3413, 0, 0.1855], ["O", "4i", 0.1642, 0, 0.6092], ["O", "4i", 0.1733, 0, 0.0635], ["O", "4i", 0.4963, 0, 0.7562]], "relaxed_in": "r²SCAN", "starting_structure": "a measured one from the Crystallography Open Database"}, "ground_state": {"method": "r²SCAN", "program": "our DFT code", "energy_above_hull_meV_per_atom": 0, "magnetic_order": "none"}, "notes_on_the_results": {"notes": ["Where this defect is positive, the Ar atom itself probably stays neutral, and the carriers lie mostly on the host's atoms, so those levels aren't Ar's own. It wasn't tested whether the same distortion would hold them without the Ar, and no barrier to it was calculated.", "VASP then relaxed the perfect cell and three of the defect's structures in HSE06, on the same lattice. The perfect cell's atoms moved by up to 0.01 Å, which gained 0.03 eV, and the defect's structures were given the same moves beforehand. The valence-band top is the perfect cell's highest level, moved by r²SCAN's step from its k-point to the true top. The gap of 4.21 eV is HSE06's by our DFT code on r²SCAN's structure, plus the 0.03 eV by which relaxing widened it at the cell's k-point.", "The study in r²SCAN has these doubts. At a charge of +1, but for the move of the valence-band top to HSE06's, holes are bound hardly more deeply than in the perfect crystal, if at all, and may lie on the host. So that charge isn't counted. Whether a charge more positive than 0 is stable isn't known, since that turns on an energy that this method can't give. The hybrid started only from its structures, so a level beside a charge of +1 isn't settled here either.", "With r²SCAN, VASP also relaxed the states that are stable or nearly so in a larger supercell, of 160 atoms whose images lie 12.2 Å apart, and corrected them likewise. That changed their energies by +0.16 eV at +2, +0.05 eV at +1 and 0.00 eV at 0. HSE06 wasn't run in that cell, and its energies at those charges are given the same changes. A still larger cell might move a level by up to as much again, either way.", "As the Fermi level rises through the gap, the defect's charge seems to go from +2 to +1, then 0. (+2/+1) isn't settled, and came out 1.07 eV above the valence-band top and 3.14 eV below the conduction-band bottom. (+1/0) isn't settled, and came out 1.19 eV above the valence-band top and 3.02 eV below the conduction-band bottom. No negative state was found to be stable in the gap.", "Counting from the valence-band top, the study from r²SCAN's energies, in HSE06's gap of 4.18 eV on r²SCAN's structure, has (+2/+1) at 1.12 eV; (+1/0) at 1.20 eV. Not all of that study's levels are settled.", "At a charge of 0, it has 6 O at 2.29 to 2.79 Å and 4 Ga at 2.50 to 2.79 Å, and one O atom has moved 1.0 Å away from it. At a charge of +1, with one unpaired electron and 64% of the atoms' spin on one O, it has 2 O at 2.05 to 2.41 Å, and one Ga atom has moved 1.2 Å away from it. At a charge of +2, it has 2 O at 1.67 to 2.03 Å, and one Ga atom has moved 1.3 Å away from it.", "The defect's own relaxation in HSE06 gained 0.09 eV at +2, 0.10 eV at +1 and 0.04 eV at 0.", "The following capture's numbers are only for information, and aren't settled, since its level isn't. At a charge of +1 the defect can capture an electron from the conduction-band bottom, which frees 3.02 eV. The atoms then move, by 14.0 amu^½ Å in mass-weighted distance, and give 2.40 eV to phonons, so the emission peaks at 0.62 eV. Of that relaxation, 0.36 eV is the correction for the cell's size, mostly for the ions' polarisation beyond it. The motion and its forces are only those within the cell. By the forces that set off that motion, the phonons' mean energy is 49 meV, and so the Huang–Rhys factor is 49. That makes the band 0.81 eV wide at half its height in the cold, and 0.94 eV at 300 K. The two states' parabolas cross 0.04 eV up, which is the classical barrier to capture without light. Any error in HSE06's gap passes into these energies.", "HSE06 often makes so wide a gap too narrow, by a few tenths of an eV or, in the widest, by over 2 eV, so levels may lie further from one edge or both than is given, and one just inside the true gap may be missed.", "This defect has settled charges or levels only in r²SCAN, so no other functional confirms them.", "Across a series of dopants between the atoms in this crystal, r²SCAN, HSE06 and DD-RSH-CAM mostly agree on the trend of the levels that all three give as values. Among 9 dopants, 30 pairs of those levels have the same charges and lie at least 5% of the gap apart in some functional, and all three put 28 of these pairs in the same order. That leaves out any level that one of them doesn't settle, on which they may agree less. On whether a dopant can turn positive, negative, both or neither anywhere in the gap, they agree for 9 of the 9 whose stable charges all three give."]}, "run_times": {"this_property": ["Our DFT code, r²SCAN single point (10 atoms, 96 k-points): 14 s on 4 vCPUs (Intel Xeon).", "Our DFT code, HSE06 single point with band energies (10 atoms, 72 k-points, bands at 5 k-points): 32 s on 16 vCPUs (Intel Xeon).", "Our DFT code, r²SCAN single point with band energies (10 atoms, 200 k-points, bands at 4 k-points): 5 s on 4 vCPUs (Intel Xeon).", "Our DFT code, r²SCAN DFPT Γ-point phonons, permittivity and Born charges with their ground state (10 atoms, 96 k-points, further k-points of its own for the field's response): 20 s on 16 vCPUs (Intel Xeon).", "pydefect, finite-size charge corrections, 32 runs: 1 to 3 s each on 4 vCPUs (AMD EPYC), summing to 69 s.", "Its runs, timed or not, include those on the perfect crystal, and the semilocal search for the defect's structures."]}}